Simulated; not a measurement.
{"formula": "C7H10N2O6", "space_group": "C2/c", "property": "band gap", "method": {"name": "HSE06, without phonons or spin–orbit coupling, but for the values that name the coupling", "program": "dft", "known_error": "In our tests on crystals of molecules or rare-gas atoms, HSE06's gap was 2 to 4.6 eV narrower than our G₀W₀'s and 3.8 narrower than one measured band gap, though 0.3 above one edge of absorption."}, "notes": ["HSE06's band edges were sought on its k-mesh, at points where the ground state's bands lie at or near their edges, and where its own levels pointed to a narrower gap. So a place that symmetry doesn't fix is usually taken from those bands, and is only rough.", "Coordinates of k are in the reciprocal axes of the conventional cell."], "values": {"band_gap_eV": 6.34, "gap_type": "indirect", "valence_top_at": "Γ", "conduction_bottom_at": "near k = (1, 0.22, 0)", "least_direct_gap_eV": 6.39, "least_direct_gap_at": "Γ", "band_gap_with_spin_orbit_eV": 6.34}, "structure": {"cell": {"a": 14.577, "b": 4.711, "c": 12.981, "beta": 114.82}, "sites": [["C", "4e", 0, 0.0741, 0.25], ["C", "8f", 0.0884, 0.1071, 0.7587], ["C", "8f", 0.1451, 0.3865, 0.0335], ["C", "8f", 0.2336, 0.2875, 0.1384], ["H", "8f", 0.0091, 0.2745, 0.9345], ["H", "8f", 0.0208, 0.2108, 0.3245], ["H", "8f", 0.1823, 0.1005, 0.4029], ["H", "8f", 0.2137, 0.3088, 0.2103], ["H", "8f", 0.2452, 0.0614, 0.1283], ["O", "8f", 0.0651, 0.2296, 0.0119], ["O", "8f", 0.0803, 0.2957, 0.6881], ["O", "8f", 0.1498, 0.4145, 0.4757], ["N", "8f", 0.1771, -0.0512, 0.3449]], "relaxed_in": "r²SCAN+rVV10", "starting_structure": "a measured one from the Crystallography Open Database"}, "ground_state": {"method": "r²SCAN+rVV10", "program": "dft", "energy_above_hull_meV_per_atom": 139, "band_gap_eV": 5.13, "magnetic_order": "none"}, "notes_on_the_results": {"notes": ["Spin–orbit coupling doesn't change the gap in r²SCAN on this structure, and so is taken not to change HSE06's.", "The remaining notes are on the crystal's structure and ground state.", "Its volume ends 9% smaller and its cell's c ends 9% shorter than in the measured structure from which it began. The calculation leaves out thermal and zero-point expansion."]}, "run_times": {"this_property": ["HSE06 single point with band energies (50 atoms, 25 k-points, bands at 8 k-points): 40 s on 16 vCPUs (Intel Xeon).", "r²SCAN single point, 2 runs (50 atoms): 7 s (25 k-points) and 22 s (120 k-points) on 16 vCPUs (Intel Xeon).", "r²SCAN single point with band energies, 2 runs (50 atoms, 25 k-points): 8 s (bands at 14 k-points) and 16 s (bands at 64 k-points) on 16 vCPUs (Intel Xeon).", "r²SCAN+SOC single point with band energies (50 atoms, 25 k-points, with a search for the band edges over many further k-points): 30 s on 16 vCPUs (Intel Xeon).", "Together these used 33 vCPU-minutes.", "Of these, the runs added for a study of the band edges with spin–orbit coupling (methods run: r²SCAN, r²SCAN+SOC) used 22 vCPU-minutes.", "A calculation may also rest on runs that weren't added for it."]}}